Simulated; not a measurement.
{"formula": "SrLaCuTe2S", "space_group": "Cmcm", "property": "Seebeck coefficient against doping and temperature", "of": {"carriers": "holes"}, "method": {"name": "Boltzmann equation at a constant relaxation time, on r²SCAN's bands with spin–orbit coupling and without rVV10", "program": "The DFT code and BoltzTraP2 26.3.1", "known_error": "In our tests on 18 doped crystals with gaps under 1 eV in r²SCAN, it missed 76 measured coefficients by 24 μV/K in the median, and nine in ten by under 100. Our checks add no k-points between the lines that a note describes, so a value can occasionally be off by several times what they show, above all where many bands cross near an edge, as in a supercell."}, "notes": ["Each mass is that of one parabolic band with as many holes and the same conductivity or Seebeck coefficient. Those are of the holes alone, and count the undoped crystal's own among them.", "The values without an axis are for grains of all orientations side by side.", "While one sign of carrier conducts, the coefficient depends on how the relaxation time changes with energy, and not on its length. The second set of values has scattering in proportion to the density of states, which in doped crystals missed measurements by more, nearly always falling short, and sometimes had the wrong sign.", "The highest power factor is sought among the dopings of 10¹⁷ to 10²¹ per cm³ that give the coefficient the carriers' own sign, and leave the Fermi level within 0.5 eV of the gap.", "Doping only moves the Fermi level in the static crystal's bands, which is crude at 10²¹ per cm³. Phonon drag and polarons are left out, and whether the crystal can be so doped or so heated isn't calculated.", "The remaining notes are on the crystal's structure and ground state.", "r²SCAN+rVV10 puts Cu's and Ag's filled d levels too high, so such a compound's gap is typically 0.6 to 1.1 eV too narrow, and can close.", "With spin–orbit coupling a gap in r²SCAN+rVV10 is usually too narrow, so it needn't be nearer the real one than the gap without."], "caution": "Some of these results are doubtful; see the notes after them.", "structure": {"cell": {"a": 4.302, "b": 14.271, "c": 10.925}, "sites": [["Sr", "4c", 0, 0.2812, 0.25], ["La", "4a", 0, 0, 0], ["Cu", "4c", 0, 0.5253, 0.25], ["Te", "8f", 0, 0.3481, 0.5747], ["S", "4c", 0, 0.9353, 0.25]], "relaxed_in": "r²SCAN+rVV10", "starting_structure": "a calculated one from the Open Quantum Materials Database"}, "values": {"net_doping_per_cm3": [1e+18, 1e+19, 1e+20, 1e+21], "seebeck_coefficient_microvolt_per_K": {"300 K": [458, 271, 136, 42], "600 K": [594, 398, 217, 86], "900 K": [394, 465, 279, 123]}, "seebeck_coefficient_with_scattering_by_density_of_states_microvolt_per_K": {"300 K": [368, 179, 54, -17], "600 K": [489, 295, 127, 5], "900 K": [111, 359, 182, 33]}, "seebeck_coefficient_by_axis_microvolt_per_K": {"a": {"300 K": [463, 276, 142, 31], "600 K": [594, 398, 214, 68], "900 K": [400, 456, 268, 105]}, "b": {"300 K": [477, 289, 146, 43], "600 K": [608, 412, 227, 84], "900 K": [456, 472, 282, 116]}, "c": {"300 K": [401, 208, 50, 169], "600 K": [535, 342, 190, 214], "900 K": [154, 501, 344, 234]}}, "conductivity_over_relaxation_time_1e18_per_ohm_m_s": {"300 K": [0.042, 0.41, 3.5, 24], "600 K": [0.034, 0.34, 3.2, 22], "900 K": [0.039, 0.27, 2.6, 20]}, "conductivity_over_relaxation_time_by_axis_1e18_per_ohm_m_s": {"a": {"300 K": [0.071, 0.69, 6.2, 41], "600 K": [0.059, 0.59, 5.6, 37], "900 K": [0.066, 0.47, 4.5, 31]}, "b": {"300 K": [0.037, 0.36, 3.6, 28], "600 K": [0.034, 0.34, 3.3, 25], "900 K": [0.039, 0.29, 2.8, 22]}, "c": {"300 K": [0.018, 0.16, 0.77, 3.5], "600 K": [0.0083, 0.08, 0.58, 5.3], "900 K": [0.012, 0.064, 0.58, 6.3]}}, "undoped_seebeck_coefficient_microvolt_per_K": {"600 K": -128, "900 K": -132}, "undoped_seebeck_coefficient_with_scattering_by_density_of_states_microvolt_per_K": {"600 K": -382, "900 K": -349}, "undoped_seebeck_coefficient_by_axis_microvolt_per_K": {"a": {"600 K": -82, "900 K": -115}, "b": {"600 K": -21, "900 K": -28}, "c": {"600 K": -499, "900 K": -384}}, "undoped_conductivity_over_relaxation_time_1e18_per_ohm_m_s": {"600 K": 0.0011, "900 K": 0.032}, "undoped_conductivity_over_relaxation_time_by_axis_1e18_per_ohm_m_s": {"a": {"600 K": 0.0017, "900 K": 0.052}, "b": {"600 K": 0.00095, "900 K": 0.028}, "c": {"600 K": 0.00049, "900 K": 0.015}}, "undoped_carriers_of_each_sign_per_cm3": {"600 K": 1.3e+16, "900 K": 4.3e+17}, "fermi_level_below_the_valence_band_top_eV": {"300 K": [-0.07, 0.0, 0.09, 0.28], "600 K": [-0.21, -0.09, 0.05, 0.26], "900 K": [-0.38, -0.21, -0.02, 0.22]}, "conductivity_mass_in_electron_masses": {"300 K": [0.67, 0.69, 0.8, 1.2], "600 K": [0.83, 0.84, 0.89, 1.3], "900 K": [1.0, 1.0, 1.1, 1.4]}, "seebeck_mass_in_electron_masses": {"300 K": [0.76, 0.8, 1.1, 1.4], "600 K": [1.1, 1.1, 1.2, 1.5], "900 K": [1.3, 1.3, 1.3, 1.6]}, "highest_power_factor_over_relaxation_time_1e10_W_per_m_K2_s": {"300 K": 7.1, "600 K": 18, "900 K": 30}, "doping_at_that_power_factor_per_cm3": {"300 K": 2e+20, "600 K": 3e+20, "900 K": 7e+20}, "seebeck_coefficient_at_that_power_factor_microvolt_per_K": {"300 K": 109, "600 K": 140, "900 K": 144}, "gap_of_these_bands_eV": 0.84}, "ground_state": {"method": "r²SCAN+rVV10", "program": "dft", "energy_above_hull_meV_per_atom": 84, "magnetic_order": "none"}, "notes_on_the_results": {"notes": ["The undoped crystal's own electrons and holes change the coefficient by 10 μV/K or more up to 10¹⁸ per cm³ at 900 K, and the second set's often at heavier doping and lower temperature too. Those values hang on the gap, and on giving electrons and holes the same relaxation time. r²SCAN usually makes a gap too narrow. HSE06 gives these bands a gap of 1.07 eV.", "The bands have a gap of 0.84 eV, against a gap of 0.99 eV without spin–orbit coupling. r²SCAN puts empty f bands too low and filled ones too high, so these results would be unreliable if the narrow f bands of La lay near a band edge, which this calculation doesn't tell.", "Within 0.3 eV of their top, the valence bands have maxima at Γ (one valley), at Γ (one valley, 0.11 eV lower), at Γ (one valley, 0.25 eV lower) and at the zone-boundary point k = (0.5, 0.5, 0) (2 valleys, 0.29 eV lower). Here k is in the reciprocal axes of the conventional cell. Valleys with a barrier of under 15 meV between them count as one. Where two bands cross, the interpolation can make the crossing look like a valley.", "The sums count the calculated bands' states within 1.2 eV of the band edges, with BoltzTraP2's limit on the Fermi function's argument (fd._FD_XMAX) set to 60. For the second set, our script finds the mean squared velocity at each energy in bins of 0.005 meV, on up to eight randomly shifted k-meshes.", "BoltzTraP2 interpolated the bands from 639 k-points that symmetry leaves distinct, and misses further points near the edges by about 1 meV. The crystal's lattice planes lie up to 10.9 Å apart, so each k-point near a band edge was put on a line of 16 across the zone, at right angles to those planes. As a check, the sums were repeated with lines of half as many, and with a Fourier series that is smoother from one line to the next, each time with other random shifts. That changes the given tables of Seebeck coefficients and conductivities by 3% or less, with a coefficient's size taken as at least 86 μV/K and at most 500.", "The undoped values hang on the gap, and the coefficient above all on the assumption that electrons and holes have the same relaxation time. At 600 K they hold only for a perfect crystal, since a real one's defects can outnumber so few carriers. At 300 K so few carriers cross the gap that they aren't given."]}, "run_times": {"this_property": ["r²SCAN single point, 2 runs (12 atoms): 11 s (48 k-points) and 13 s (108 k-points) on 4 vCPUs (AMD EPYC).", "r²SCAN single point with band energies (12 atoms, 48 k-points, bands at 53 k-points): 9 s on 16 vCPUs (AMD EPYC).", "r²SCAN single point with band energies (12 atoms, 48 k-points, bands at 21 k-points): 12 s on 4 vCPUs (AMD EPYC).", "r²SCAN+SOC single point with band energies, 3 runs (12 atoms, 48 k-points): from 27 s (bands at 66 k-points) to 56 s (bands at 92 k-points) on 16 vCPUs, summing to 1.9 min.", "r²SCAN+SOC single point with band energies, 2 runs (12 atoms, 48 k-points): 2.1 min (bands at 247 k-points) and 4.8 min (bands at 246 k-points) on 16 vCPUs (Intel Xeon).", "BoltzTraP2, band interpolation and Boltzmann transport, 3 runs (12 atoms, 12 bands): from 12 s (341 irreducible k-points) to 16 s (639 irreducible k-points) on 4 vCPUs (AMD EPYC), summing to 41 s.", "BoltzTraP2, band interpolation and search for valleys (12 atoms, 12 bands, 152 irreducible k-points): 2 s on 4 vCPUs (AMD EPYC).", "Together these used 2.5 vCPU-hours."]}}